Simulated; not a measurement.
{"material": "amorphous In₅₆Sn₃₆Ge₈ oxide", "family": "amorphous oxide semiconductors", "design": {"base": "In", "second": "Sn", "second_percent": 36, "third": "Ge", "third_percent": 8, "fourth": null, "fourth_percent": 0}, "nominal_atomic_percent": {"Ge": 2.94, "In": 20.59, "O": 63.24, "Sn": 13.24}, "method": "One cell of this glass, which learned potentials quenched from the melt and DFT then relaxed. One cell's values scatter about the glass's. Springs kept the hot anions from pairing. So fast a quench leaves more disorder than a real glass has, and the composition may really crystallise or unmix. VASP then calculated the cells in r²SCAN+rVV10 at one k-point, without spin. A cell counts as relaxed if no force is over 0.15 eV/Å. A learned potential proposes how the ions follow a strain or a field, and directions in which it slides are pinned. That can leave one cell's modulus a fifth too high. The moduli are Voigt's averages, an upper bound. Neighbours are counted within 1.32 times the cation's usual distance to its three nearest anions, and their means are over the cations. The mean bond length averages each kind of bond's median. The formation energy is from the elements' crystals and molecules, whose runs had their own cutoff and k-meshes, with no correction. The electrons' responses are plain r²SCAN's. ε∞ is from our DFT code, by perturbation theory on a 3×3×3 mesh, with the cells as VASP had relaxed them. The ions' part of κ is VASP's, with Born charges from a finite field at one k-point. The spectrum is VASP's, of independent electrons on a 3×3×3 mesh, with the empty bands raised by HSE06's shift. Tauc's line is fitted where α is 30,000 to 200,000 per cm, and no gap is given where it ends well below the cells' lowest transitions. The index is at 633 nm, from our DFT code's ε∞, with that spectrum's dispersion.", "check_against_measurements": {"summary": "Against measurements on dense films and bulk glasses of oxides and oxynitrides, this method's mean error, and its root-mean-square error in a change, were: density 1% low and 5% (45 cases); Young's modulus 18% low and 21% (29 cases); index 1% high and 3% (34 cases); dielectric constant κ 3% low and 37% (76 cases); Tauc gap 13% low and 23% (31 cases, and 1 with no value). Over amorphous materials of all sorts, they were 1% high and 2% for 50 bond lengths, and 1% high and 13% for 53 coordination numbers. No formation energy or thermal conductivity was compared. Those cases had ε∞ from VASP's finite field at one k-point, so the index and κ with our DFT code's ε∞ haven't been compared with measurements.", "properties": {"density": {"bar": "met", "least_change_taken_as_resolved": "12%"}, "Young's modulus": {"bar": "missed, with an error in a change of 21% (23% among films), against a bar of 11% and 64% for predicting no change", "least_change_taken_as_resolved": "26%"}, "refractive index": {"bar": "missed, with an error in a change of 4.1% among films, against a bar of 3.5% and 19% for predicting no change", "least_change_taken_as_resolved": "7%"}, "dielectric constant κ": {"bar": "missed, with an error in a change of 37% (45% among films), against a bar of 15% and 90% for predicting no change", "least_change_taken_as_resolved": "57%"}, "mean bond length": {"bar": "missed, with an error in a change of 2.7% among films, against a bar of 2% and 22% for predicting no change", "least_change_taken_as_resolved": "4%"}, "mean coordination number": {"bar": "missed, with an error in a change of 13% (15% among films), against a bar of 10% and 69% for predicting no change", "least_change_taken_as_resolved": "17%"}}}, "atoms_in_the_cell": {"Ge": 3, "In": 20, "O": 62, "Sn": 13}, "density_g_per_cm3": 6.548, "youngs_modulus_gpa": 110.584, "mean_coordination": 5.639, "mean_bond_length_angstrom": 2.107, "formation_energy_ev_per_atom": -1.775, "static_dielectric_constant": 15.245, "refractive_index": 2.123, "bulk_modulus_gpa": 89.287, "shear_modulus_gpa": 42.744, "electronic_dielectric_constant": 4.272, "hse06_gap_between_levels_at_gamma_ev": 2.287, "failures": [], "structure_from_the_learned_potential": {"cubic_cell_side_angstrom": 10.891, "positions_angstrom": {"Ge": [[3.782, 9.21, 7.552], [7.156, 9.306, 5.383], [4.598, 7.788, 2.125]], "In": [[4.315, 3.419, 5.918], [1.099, 10.686, 2.966], [7.473, 7.099, 10.156], [6.623, 2.28, 0.068], [8.107, 7.728, 3.042], [5.787, 6.572, 5.976], [4.255, 10.038, 4.343], [3.252, 5.251, 3.493], [10.109, 9.716, 5.538], [9.994, 2.552, 5.146], [6.368, 4.094, 3.136], [1.068, 4.025, 1.439], [3.889, 1.693, 1.926], [9.389, 5.001, 2.64], [3.129, 6.295, 8.237], [4.294, 4.789, 0.266], [10.109, 8.927, 0.499], [1.544, 3.13, 8.405], [2.281, 8.137, 10.856], [4.29, 1.322, 8.877]], "O": [[3.148, 1.953, 7.118], [9.895, 5.144, 6.117], [4.41, 7.612, 7.223], [7.445, 0.649, 1.139], [2.566, 3.833, 4.894], [4.835, 3.253, 9.655], [7.789, 7.479, 5.501], [8.417, 1.642, 4.124], [6.743, 9.162, 10.381], [9.053, 6.096, 9.028], [4.533, 4.967, 7.385], [1.869, 6.424, 4.876], [6.218, 8.516, 2.253], [1.562, 4.321, 10.234], [7.174, 5.3, 7.006], [1.792, 5.946, 2.167], [0.011, 2.173, 1.501], [0.495, 7.328, 9.844], [5.87, 2.552, 7.206], [5.044, 5.175, 4.6], [1.542, 5.147, 7.595], [9.394, 9.263, 9.391], [3.323, 6.414, 10.256], [4.991, 0.078, 2.6], [9.999, 1.065, 9.946], [1.039, 8.602, 1.639], [6.047, 5.62, 10.033], [5.71, 2.609, 4.471], [7.326, 7.864, 8.114], [0.816, 9.135, 4.326], [7.388, 0.857, 8.974], [0.946, 9.863, 10.26], [4.691, 6.047, 1.991], [0.744, 2.66, 6.434], [4.898, 10.265, 8.358], [0.094, 0.705, 4.699], [8.646, 2.163, 6.716], [2.4, 8.538, 8.493], [4.165, 8.784, 0.712], [3.414, 8.233, 3.343], [5.612, 8.487, 4.988], [10.839, 3.986, 3.837], [8.194, 10.085, 6.671], [7.548, 5.725, 3.159], [7.665, 3.427, 9.572], [2.755, 0.715, 4.148], [10.254, 5.056, 0.776], [8.4, 9.553, 4.1], [5.454, 3.29, 1.464], [10.338, 8.012, 6.912], [3.109, 10.042, 6.171], [0.48, 10.583, 7.151], [3.036, 3.605, 1.873], [4.959, 0.864, 0.014], [8.191, 3.259, 1.977], [6.083, 10.828, 5.41], [2.214, 1.565, 9.586], [10.044, 6.908, 3.353], [2.215, 0.519, 1.38], [10.381, 3.596, 8.745], [10.126, 10.637, 1.82], [8.623, 7.594, 0.962]], "Sn": [[0.916, 4.841, 5.643], [0.315, 9.005, 8.469], [7.576, 9.804, 8.652], [10.743, 5.359, 9.765], [8.97, 2.172, 8.711], [9.007, 1.417, 2.141], [5.85, 10.16, 0.952], [1.797, 0.849, 5.978], [6.171, 4.305, 8.456], [6.978, 1.654, 5.695], [1.075, 7.445, 3.315], [8.815, 6.591, 7.057], [0.829, 0.925, 10.88]]}}, "structure_relaxed_by_dft": {"cubic_cell_side_angstrom": 10.859, "positions_angstrom": {"Ge": [[3.786, 9.189, 7.527], [7.134, 9.281, 5.368], [4.59, 7.755, 2.117]], "In": [[4.303, 3.408, 5.897], [1.093, 10.661, 2.949], [7.445, 7.062, 10.128], [6.601, 2.275, 0.066], [8.082, 7.71, 3.046], [5.778, 6.552, 5.949], [4.235, 10.002, 4.332], [3.248, 5.24, 3.484], [10.076, 9.697, 5.519], [9.954, 2.564, 5.119], [6.348, 4.074, 3.118], [1.059, 4.001, 1.474], [3.879, 1.686, 1.966], [9.354, 5.004, 2.616], [3.116, 6.29, 8.21], [4.237, 4.759, 0.256], [10.065, 8.892, 0.507], [1.561, 3.126, 8.378], [2.274, 8.126, 10.832], [4.288, 1.311, 8.851]], "O": [[3.147, 1.946, 7.094], [9.855, 5.104, 6.075], [4.399, 7.59, 7.181], [7.427, 0.633, 1.129], [2.555, 3.818, 4.876], [4.808, 3.237, 9.623], [7.789, 7.466, 5.476], [8.369, 1.644, 4.11], [6.72, 9.116, 10.359], [9.038, 6.073, 8.999], [4.502, 4.95, 7.366], [1.871, 6.408, 4.873], [6.207, 8.485, 2.245], [1.602, 4.295, 10.225], [7.154, 5.273, 6.972], [1.794, 5.943, 2.151], [10.855, 2.155, 1.476], [0.499, 7.307, 9.812], [5.858, 2.544, 7.184], [5.035, 5.149, 4.589], [1.514, 5.151, 7.585], [9.354, 9.229, 9.361], [3.322, 6.419, 10.226], [4.994, 0.073, 2.612], [9.963, 1.042, 9.906], [1.035, 8.593, 1.643], [6.012, 5.595, 10.006], [5.678, 2.581, 4.441], [7.285, 7.831, 8.078], [0.834, 9.123, 4.335], [7.354, 0.862, 8.957], [0.943, 9.837, 10.232], [4.688, 6.014, 1.976], [0.739, 2.664, 6.413], [4.93, 10.231, 8.326], [0.083, 0.717, 4.675], [8.621, 2.167, 6.694], [2.396, 8.526, 8.46], [4.149, 8.769, 0.714], [3.394, 8.194, 3.335], [5.599, 8.448, 4.946], [10.824, 3.973, 3.788], [8.171, 10.068, 6.66], [7.522, 5.707, 3.19], [7.648, 3.428, 9.541], [2.752, 0.739, 4.125], [10.231, 5.03, 0.764], [8.371, 9.553, 4.077], [5.427, 3.272, 1.457], [10.313, 7.985, 6.89], [3.106, 10.034, 6.157], [0.48, 10.566, 7.137], [3.025, 3.59, 1.899], [4.93, 0.852, 0.019], [8.162, 3.252, 1.957], [6.047, 10.79, 5.418], [2.209, 1.533, 9.529], [10.024, 6.897, 3.352], [2.215, 0.527, 1.373], [10.369, 3.571, 8.745], [10.078, 10.591, 1.832], [8.598, 7.538, 0.968]], "Sn": [[0.917, 4.823, 5.625], [0.311, 8.985, 8.443], [7.528, 9.772, 8.631], [10.739, 5.342, 9.734], [8.943, 2.167, 8.683], [8.973, 1.407, 2.138], [5.832, 10.13, 0.951], [1.788, 0.859, 5.952], [6.147, 4.296, 8.43], [6.95, 1.645, 5.679], [1.084, 7.438, 3.314], [8.793, 6.56, 7.033], [0.832, 0.925, 10.835]]}}, "run_times": ["r²SCAN response to a field in our DFT code, 4 runs (98 atoms): 26 to 34 s each on one H100."]}